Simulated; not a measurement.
{"formula": "Ti6VSb2", "space_group": "P-62m", "property": "Bader charges", "method": {"name": "r²SCAN, with Bader's analysis of the density", "program": "our DFT code", "known_error": "In our tests on over 100 crystals, our DFT code's and VASP's mean charges of an element differed by 0.01 e in the median, and by about 0.3 e at most, in perchlorates, where our DFT code's match a calculation with all the electrons."}, "notes": ["Sites are numbered by element in the order of the structure's list, and are given only where an element's atoms differ by 0.05 e or more.", "A Bader charge is not an oxidation state: in a salt it's usually smaller, and in an alloy it also counts how the atoms share the space.", "Our own script averages the atoms' charges, and gives any maximum of the density on a bond between two like atoms of a non-metal or metalloid to those atoms.", "Electrons between the atoms, as in an electride, count as an atom's unless the density has a maximum there.", "The values leave out spin–orbit coupling.", "The remaining notes are on the crystal's structure and ground state.", "r²SCAN can give a metal moments that are too large, or that the real one lacks, and can choose the wrong order."], "values": {"mean_charges_e": {"Ti": 0.91, "V": -1.86, "Sb": -1.79}, "charges_of_unlike_sites_e": {"Ti1": 1.0, "Ti2": 0.81}, "mean_basin_volumes_Å3": {"Ti": 13.3, "V": 22.7, "Sb": 29.8}}, "structure": {"cell": {"a": 7.303, "c": 3.505}, "sites": [["Ti", "3f", 0.3891, 0, 0], ["Ti", "3g", 0.7573, 0, 0.5], ["V", "1a", 0, 0, 0], ["Sb", "2d", "1/3", "2/3", 0.5]], "relaxed_in": "r²SCAN", "starting_structure": "a calculated one from the Alexandria database"}, "ground_state": {"method": "r²SCAN", "program": "our DFT code", "energy_above_hull_meV_per_atom": 63, "magnetic_order": "antiferromagnetic"}, "run_times": {"this_property": ["Our DFT code, r²SCAN single point with Bader charges (36 atoms, 196 k-points, spin-polarised): 6.0 min on 16 vCPUs (AMD EPYC)."]}}